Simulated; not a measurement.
{"formula": "KH2PO2", "space_group": "C2/c", "property": "Bader charges", "method": {"name": "r²SCAN, with Bader's analysis of the density", "program": "our DFT code", "known_error": "In our tests on over 100 crystals, our DFT code's and VASP's mean charges of an element differed by 0.01 e in the median, and by about 0.3 e at most, in perchlorates, where our DFT code's match a calculation with all the electrons."}, "notes": ["A Bader charge is not an oxidation state: in a salt it's usually smaller, and in an alloy it also counts how the atoms share the space.", "Our own script averages the atoms' charges, and gives any maximum of the density on a bond between two like atoms of a non-metal or metalloid to those atoms.", "The remaining notes are on the crystal's structure and ground state.", "The gap in r²SCAN is typically 20 to 30% too narrow, by our tests."], "values": {"mean_charges_e": {"K": 0.88, "H": -0.6, "P": 3.43, "O": -1.56}, "mean_basin_volumes_Å3": {"K": 19.8, "H": 10.6, "P": 4.9, "O": 19.3}}, "structure": {"cell": {"a": 7.325, "b": 7.235, "c": 7.164, "beta": 117.08}, "sites": [["K", "4e", 0, 0.1428, 0.25], ["H", "8f", 0.1331, 0.4457, 0.9064], ["P", "4e", 0, 0.6781, 0.25], ["O", "8f", 0.1216, 0.2143, 0.6643]], "relaxed_in": "r²SCAN", "starting_structure": "a measured one from the Crystallography Open Database"}, "ground_state": {"method": "r²SCAN", "program": "our DFT code", "energy_above_hull_meV_per_atom": 35, "magnetic_order": "none"}, "run_times": {"this_property": ["Our DFT code, r²SCAN single point with Bader charges (12 atoms, 243 k-points): 14 s on 4 vCPUs (AMD EPYC)."]}}